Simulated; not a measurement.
{"formula": "Zn2GeSiP4", "space_group": "I-4", "property": "pair of antisites", "of": {"defect": "Ge and Si on each other's sites", "charge": 0}, "method": {"name": "r²SCAN supercell, relaxed in a fixed cell", "program": "dft", "known_error": "It wasn't checked against measurement; in our tests larger cells changed it by up to 0.52 eV, and may change it by more where the two atoms aren't neighbours or leave their sites."}, "notes": ["Two nearby atoms of unlike elements, from among Ge, Si and Zn, were exchanged in a supercell of 64 atoms that repeats every 10.8 Å, and all atoms were relaxed in the fixed cell.", "Only the neutral defect was calculated, though in a crystal with a gap a charged one may cost less.", "An element's sites are numbered in the order in which the structure lists them.", "The remaining notes are on the crystal's structure and ground state.", "The gap in r²SCAN is typically 20 to 30% too narrow, by our tests."], "values": {"energy_to_exchange_two_nearby_atoms_eV": 0.02}, "structure": {"cell": {"a": 5.413, "c": 10.595}, "sites": [["Zn", "2a", 0, 0, 0], ["Zn", "2c", 0, 0.5, 0.25], ["Ge", "2b", 0, 0, 0.5], ["Si", "2d", 0, 0.5, 0.75], ["P", "8g", 0.2395, 0.2563, 0.6277]], "relaxed_in": "r²SCAN", "starting_structure": "a calculated one from the Open Quantum Materials Database"}, "ground_state": {"method": "r²SCAN", "program": "dft", "energy_above_hull_meV_per_atom": 0, "magnetic_order": "none"}, "notes_on_the_results": {"notes": ["The cheapest pair is Ge–Si (3.79 Å), whose exchange takes 0.02 eV.", "The mean distance to the atoms that were nearest to each site goes from 2.33 to 2.26 Å with Si on Ge's site (4 P) and from 2.26 to 2.33 Å with Ge on Si's site (4 P).", "The crystal's gap in r²SCAN is 1.39 eV, and the swap leaves no level deep in it, and no free electrons or holes.", "A learned potential (PET-OMat) gave DFT its first guess, and found no other low minimum by pushing the atoms around this pair, leaving aside any in which it goes back. Further pairs were relaxed only with that potential, which puts Ge–Zn1 (3.83 Å), Ge–Zn2 (3.79 Å), Si–Zn1 (3.79 Å) and Si–Zn2 (3.83 Å) higher, though it can misrank them."]}, "run_times": {"this_property": ["The learned potential PET-OMat, relaxations of a supercell with an antisite pair (64 atoms, 5 defect positions): 26 s on 16 vCPUs (AMD EPYC).", "r²SCAN relaxation in a fixed cell, 2 runs (64 atoms, 9 k-points, 4 steps): 23 to 25 s each on 16 vCPUs (AMD EPYC).", "r²SCAN single point, 3 runs (64 atoms): from 27 s (16 k-points) to 39 s (9 k-points, spin-polarised) on 16 vCPUs (AMD EPYC), summing to 98 s.", "r²SCAN single point, 2 runs (8 atoms): 4 s (128 k-points) and 9 s (72 k-points) on 4 vCPUs.", "Together these used 47 vCPU-minutes.", "Its runs, timed or not, include those on the perfect crystal."]}}